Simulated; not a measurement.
{"title": "PH₃(g) + Cl* → PH₂* + HCl(g), at a surface Ga atom on GaAs(110)", "sort": "exchange with a surface group", "process": "epitaxy on GaAs from the vapour, or its doping, pretreatment or contamination", "equation": "PH₃(g) + Cl* → PH₂* + HCl(g)", "surface": "GaAs(110): unreconstructed, and the face of cleavage rather than the usual one of growth. It is clean but for the reacting site. The site is two bonded surface atoms (Ga and As), of which the first bears Cl and the second H. The step takes place at the first of those two atoms. In the equation, * marks a group on the surface.", "molecules": ["phosphine"], "series": [{"series": "exchange with a surface group, as the reaction changes (crystal: GaAs; face: (110); cover of the other sites: none; other atom's group: H; at a surface Ga atom)", "what_changes": "the reaction", "here": "PH₃(g) + Cl* → PH₂* + HCl(g)"}, {"series": "exchange with a surface group, as the crystal changes (reaction: PH₃(g) + Cl* → PH₂* + HCl(g); face: (110); cover of the other sites: none; other atom's group: H)", "what_changes": "the crystal", "here": "GaAs, at a surface Ga atom"}, {"series": "exchange with a surface group, as the face changes (reaction: PH₃(g) + Cl* → PH₂* + HCl(g); crystal: GaAs; cover of the other sites: none; other atom's group: H; at a surface Ga atom)", "what_changes": "the face", "here": "(110)"}], "method": {"slab": "The slab has 5 atomic layers, and was built at the bulk's r²SCAN+rVV10 lattice constants. Its lowest layer is held, as is the underside's ending of H. The top's reconstruction and cover were chosen, and weren't tested against others. For this record DFT relaxed all but the 24 held atoms of the slab's 74 (Ga₃₀As₃₀H₁₃Cl), in a periodic cell of 11.98 by 11.30 Å at 90° (1.35 nm²) that is 25 Å high.", "dft": "Plane-wave PAW DFT in our DFT code, with a cutoff of 510 eV (around which the plane waves fade out), a 2×2 mesh of k-points shifted from Γ by 0.5 and 0.5 of a step, Gaussian smearing of 0.02 eV and a dipole correction. Each gas is one molecule in a box, at the same cutoff. Structures were converged on r²SCAN+rVV10's own forces, to 0.03 eV/Å unless a doubt says otherwise, by our optimiser, in which a learned potential only chooses the next point. Each energy is then a single point with a search for lower electronic states, magnetic ones included. The values in HSE06-D3(BJ), rev-vdW-DF2, RPBE and ωB97M-V are such single points on r²SCAN+rVV10's structures, and not those methods' own minima or saddles. RPBE has no dispersion term, so can put a state that dispersion binds, as it does a large adsorbed molecule, far too high.", "search": "Paths were searched with the potential PET-MAD (PET-MAD-S 1.6, learned from r²SCAN without spin), with D3(BJ) added. From 3 choices of reacting atoms it relaxed 98 poses with the bonds half made, tried to climb from 4 of them to saddles, and drove the bonds from 10 other starts, and found 12 paths, repeats included. A first search, which drew the gas to the group's own site, gave a higher path. This one drew it to the bare atoms beside that site. 3 of the lowest paths were then tried in DFT. The record gives one that runs downhill from the gas if there is one, and otherwise the lowest, preferring those without side reactions. A lower path, or another reaction altogether, may exist. Any barrier between the gas and the path's start wasn't searched for in DFT.", "zero_point_terms": "They are harmonic, from the vibrations of 13 atoms at and around the reacting bonds, with all the others held. Each is for r²SCAN+rVV10's own states, and needn't suit a method whose value is between others.", "warnings": "The optimiser's points go through the program's interface for dynamics, which can warn of a trajectory's energy whenever the search jumps to an unrelated structure. A real change of electronic state at a given structure shows against its single point, and is then listed as a doubt."}, "known_errors": ["This sort of step hasn't been checked against measurements. Where 17 of our saddles' energies from the gas were set against experiments, mostly for small molecules on silicon and metals, r²SCAN+rVV10 was off by 0.38 eV on average (70% of their mean size), and too low in 16. On the same structures the error was 0.30 eV (55%) in rev-vdW-DF2, 0.28 eV (51%) in RPBE.", "In 94 random steps of this kind, a second search with two to four times the tries found a path more than 0.1 eV lower, or one with no barrier, in 6, where barriers averaged 1.0 eV. Six slower ones hadn't ended, and neither search can find a mechanism that wasn't among its routes.", "On our structures, mostly of non-metals, VASP's single points repeated 133 of r²SCAN+rVV10's barriers to 0.008 eV on average (1% of their mean size), and 159 reaction energies to 0.012 eV (1%). A finer k-mesh moved such values by under 0.01 eV on average (under 1%), and by 0.17 eV at most.", "Energies are electronic ones, extrapolated to no smearing, with no zero-point, thermal or entropy terms and no spin–orbit coupling. They hold for this slab and coverage, and the slab's size wasn't varied for this case."], "doubts": ["Some of these results are doubtful; see the notes after them."], "reacting_bonds": {"site_and_mechanism": "the molecule's H atom bonds to the surface group's Cl atom, and the rest of the molecule stays on the surface", "bonds_to_form": ["H76–Cl74"], "bonds_to_break": ["P75–H76"], "pairs_that_the_search_drew_together": ["P75–Ga4"], "bonds_free_to_break_or_stay": ["Ga5–Cl74"]}, "outcome": "No saddle was found. The atoms were dragged into the product's bonding, and fell out of it when they were let go. So as far as it was followed, the step needs only the rise to the products apart. The rest of the way to the gas wasn't calculated.", "values": [{"quantity": "rise with no saddle", "definition": "The energy of the products apart less that of the path's start. r²SCAN+rVV10 found no saddle on the way. The other methods didn't test for one.", "eV": {"r²SCAN+rVV10": 1.81, "HSE06-D3(BJ)": 1.84, "rev-vdW-DF2": 1.56, "RPBE": 1.09, "ωB97M-V": 1.79}, "agreement": "The slab's 4 methods with dispersion span 0.28 eV, or 15% of r²SCAN+rVV10's value.", "zero_point_term_to_add_eV": {"r²SCAN+rVV10": -0.11}}, {"quantity": "adsorption energy", "definition": "The energy of the path's start less that of the reactants apart. It's negative where the gas binds, before it reacts. Only places near the reacting sites were searched.", "eV": {"r²SCAN+rVV10": -1.06, "HSE06-D3(BJ)": -1.2, "rev-vdW-DF2": -0.86, "RPBE": -0.34, "ωB97M-V": -1.03}, "agreement": "The slab's 4 methods with dispersion agree on the sign, and span 0.34 eV, or 32% of r²SCAN+rVV10's value. RPBE, without dispersion, has the same sign as r²SCAN+rVV10.", "zero_point_term_to_add_eV": {"r²SCAN+rVV10": 0.08}}, {"quantity": "reaction energy", "definition": "The energy of the products apart less that of the reactants apart. It's negative where the step releases energy. The surface after was relaxed from this path's end, and may not be in its lowest form.", "eV": {"r²SCAN+rVV10": 0.75, "HSE06-D3(BJ)": 0.64, "rev-vdW-DF2": 0.7, "RPBE": 0.75, "ωB97M-V": 0.76}, "agreement": "The slab's 4 methods with dispersion agree on the sign, and span 0.12 eV, or 16% of r²SCAN+rVV10's value. RPBE, without dispersion, has the same sign as r²SCAN+rVV10.", "zero_point_term_to_add_eV": {"r²SCAN+rVV10": -0.03}}], "notes": ["A separate search over sites and conformers found no product of this equation alone that lies more than 0.05 eV below this path's."], "states": {"about": "All of these are r²SCAN+rVV10's, unless a key names another method. An atom's number is its place in the cell, and a bonded neighbour is any atom within about 1.3 times the sum of the covalent radii, which at a saddle can be a mere contact. Energies count from the surface before the step, with any arriving gas far away. Stiff vibrations are the harmonic ones above 1300 cm⁻¹, of the atoms around the reacting bonds alone. A slab's gap and edges are those of the whole thin slab at its k-points, surface states and underside included, so they aren't the material's own. Those points omit Γ, so they can overstate even the slab's gap, and serve only to compare states. Where a molecule has no bound empty level, its LUMO is a state of its box. The dipole is the whole cell's, and is positive where its positive end is on top.", "in_order": [{"state": "the surface before the step", "is": "a minimum", "lengths_Å": {"Ga5–Cl74": 2.19}, "stiff_vibrations_per_cm": [2195], "bonded_neighbours_Å": {"Ga4": "As1 2.37, As16 2.39, As2 2.43", "Ga5": "Cl74 2.19, As3 2.43, As17 2.45, As2 2.53", "Cl74": "Ga5 2.19"}, "bader_charges_e": {"Ga4": 0.7, "Ga5": 0.99, "Cl74": -0.63}, "gap_eV": {"r²SCAN+rVV10": 1.8, "HSE06-D3(BJ)": 2.19}, "band_edges_from_the_vacuum_eV": {"r²SCAN+rVV10": {"highest_filled": -5.71, "lowest_empty": -3.91}, "HSE06-D3(BJ)": {"highest_filled": -5.9, "lowest_empty": -3.71}}, "dipole_e_Å": -0.3}, {"state": "the arriving gas", "is": "a molecule of PH₃", "lengths_Å": {"P75–H76": 1.42}, "stiff_vibrations_per_cm": [2395, 2403, 2405], "bonded_neighbours_Å": {"P75": "H76 1.42, H77 1.42, H78 1.42", "H76": "P75 1.42"}, "bader_charges_e": {"P75": 1.52, "H76": -0.51}, "homo_lumo_gap_eV": {"r²SCAN+rVV10": 6.77, "HSE06-D3(BJ)": 6.92}}, {"state": "the path's start", "is": "a minimum", "energy_eV": -1.06, "lengths_Å": {"H76–Cl74": 3.38, "P75–H76": 1.41, "P75–Ga4": 2.46, "Ga5–Cl74": 2.22}, "stiff_vibrations_per_cm": [2181, 2399, 2463, 2474], "bonded_neighbours_Å": {"Ga4": "As1 2.42, As16 2.42, As2 2.46, P75 2.46", "Ga5": "Cl74 2.22, As3 2.43, As17 2.45, As2 2.50", "Cl74": "Ga5 2.22", "P75": "H77 1.41, H76 1.41, H78 1.41, Ga4 2.46", "H76": "P75 1.41"}, "bader_charges_e": {"Ga4": 0.76, "Ga5": 0.97, "Cl74": -0.65, "P75": 1.61, "H76": -0.49, "sum over the atoms from the gas": 0.18}, "gap_eV": {"r²SCAN+rVV10": 1.85, "HSE06-D3(BJ)": 2.25}, "dipole_e_Å": 0.14}, {"state": "the path's end", "is": "no minimum, but the point to which the atoms were dragged", "energy_eV": 0.61, "lengths_Å": {"H76–Cl74": 1.28, "P75–H76": 3.14, "P75–Ga4": 2.35, "Ga5–Cl74": 5.13}}, {"state": "the surface after the step", "is": "a minimum", "lengths_Å": {"P75–Ga4": 2.34}, "stiff_vibrations_per_cm": [2185, 2358, 2375], "bonded_neighbours_Å": {"Ga4": "P75 2.34, As1 2.45, As16 2.47, As2 2.55", "Ga5": "As3 2.38, As17 2.39, As2 2.43", "P75": "H78 1.42, H77 1.42, Ga4 2.34"}, "bader_charges_e": {"Ga4": 0.77, "Ga5": 0.7, "P75": 0.72}, "gap_eV": {"r²SCAN+rVV10": 1.79, "HSE06-D3(BJ)": 2.18}, "band_edges_from_the_vacuum_eV": {"r²SCAN+rVV10": {"highest_filled": -5.51, "lowest_empty": -3.72}, "HSE06-D3(BJ)": {"highest_filled": -5.7, "lowest_empty": -3.52}}, "dipole_e_Å": -0.15}, {"state": "the leaving gas", "is": "a molecule of HCl", "lengths_Å": {"H76–Cl74": 1.28}, "stiff_vibrations_per_cm": [2973], "bonded_neighbours_Å": {"Cl74": "H76 1.28", "H76": "Cl74 1.28"}, "bader_charges_e": {"Cl74": -0.29, "H76": 0.29}, "homo_lumo_gap_eV": {"r²SCAN+rVV10": 7.77, "HSE06-D3(BJ)": 8.29}}]}, "structures": {"about": "Positions in Å of the reacting groups and the atoms that hold them, with the vacuum along +z. The slab is periodic in its plane, so two bonded atoms may be printed a cell apart. The minima and saddles are r²SCAN+rVV10's.", "the path's start": "As1 -0.03 1.12 15.51; As2 4.00 1.39 15.08; As3 7.99 1.12 15.52; Ga4 1.85 2.58 15.07; Ga5 6.14 2.67 15.24; As16 2.00 4.17 13.25; As17 6.00 4.14 13.29; Cl74 5.78 3.85 17.08; P75 2.10 3.85 17.16; H76 2.68 3.10 18.20; H77 0.89 4.27 17.76; H78 2.87 5.03 17.17", "the surface after the step": "As1 0.00 1.13 15.52; As2 3.96 1.41 15.11; As3 8.02 1.12 15.51; Ga4 1.81 2.77 15.38; Ga5 6.15 2.41 14.81; As16 1.99 4.12 13.32; As17 5.99 4.20 13.23; P75 2.30 3.89 17.38; H77 1.56 2.93 18.13; H78 1.19 4.77 17.29"}, "notes_on_the_results": {"doubts": ["Another proposed path, which might be lower, came to nothing in DFT. It reacted in another way first."]}, "run_times": ["relaxations with the learned potential PET-MAD and D3(BJ) (74 atoms): 25 s on 8 vCPUs (AMD EPYC).", "search for the step's paths with the learned potential PET-MAD and D3(BJ), 2 runs (78 atoms): 947 to 963 s each on 16 vCPUs (AMD EPYC).", "r²SCAN+rVV10 relaxation in our DFT code, with the learned potential PET-MAD choosing the steps, 13 runs (74 to 78 atoms): 61 to 275 s each on 16 vCPUs (AMD EPYC, Intel Xeon).", "r²SCAN+rVV10 single point in our DFT code, with a search for lower electronic states, 18 runs (74 to 78 atoms): 89 to 413 s each on 16 vCPUs (AMD EPYC, Intel Xeon).", "r²SCAN+rVV10 relaxation of a molecule in our DFT code, with the learned potential PET-MAD choosing the steps, 4 runs (2 to 4 atoms): 12 to 24 s each on 8 vCPUs (AMD EPYC, Intel Xeon).", "r²SCAN+rVV10 single point of a molecule in our DFT code, with a search for lower electronic states, 3 runs (2 to 4 atoms): 16 to 23 s each on 8 vCPUs (AMD EPYC, AMD EPYC 9755, Intel Xeon).", "r²SCAN+rVV10 search for saddles and their ends in our DFT code, with the learned potential PET-MAD choosing the steps, 2 runs (78 atoms): 3,642 to 8,364 s each on 16 vCPUs (Intel Xeon).", "rev-vdW-DF2 single point of a molecule in our DFT code, with a search for lower electronic states, 3 runs (2 to 4 atoms): 9 to 27 s each on 8 vCPUs (AMD EPYC, AMD EPYC 9755, Intel Xeon).", "RPBE single point of a molecule in our DFT code, with a search for lower electronic states, 3 runs (2 to 4 atoms): 6 to 8 s each on 8 vCPUs (AMD EPYC, AMD EPYC 9755).", "HSE06-D3(BJ) single point of a molecule in our DFT code, with a search for lower electronic states, 3 runs (2 to 4 atoms): 10 to 30 s each on 8 vCPUs (AMD EPYC, AMD EPYC 9755, Intel Xeon).", "ωB97M-V single point of a molecule in our DFT code, with a search for lower electronic states, 3 runs (2 to 4 atoms): 25 to 67 s each on 8 vCPUs (AMD EPYC, Intel Xeon).", "rev-vdW-DF2 single point in our DFT code, with a search for lower electronic states (74 atoms): 109 s on 16 vCPUs (Intel Xeon).", "RPBE single point in our DFT code, with a search for lower electronic states (74 atoms): 97 s on 16 vCPUs (AMD EPYC).", "HSE06-D3(BJ) single point in our DFT code, with a search for lower electronic states (74 atoms): 21 s on one H100.", "ωB97M-V single point in our DFT code, with a search for lower electronic states (74 atoms): 55 s on one H100.", "rev-vdW-DF2 single points on 4 structures in our DFT code, with a search for lower electronic states (78 atoms): 1,530 s on 16 vCPUs (Intel Xeon).", "RPBE single points on 4 structures in our DFT code, with a search for lower electronic states (78 atoms): 445 s on 16 vCPUs (AMD EPYC 9755).", "HSE06-D3(BJ) single points on 4 structures in our DFT code, with a search for lower electronic states (78 atoms): 100 s on one H100.", "ωB97M-V single points on 4 structures in our DFT code, with a search for lower electronic states (78 atoms): 211 s on one H100.", "r²SCAN+rVV10 force constants by finite differences in our DFT code, 8 runs (74 to 78 atoms): 856 to 2,682 s each on 16 vCPUs (AMD EPYC, Intel Xeon).", "r²SCAN+rVV10 force constants by finite differences in our DFT code, 3 runs (2 to 4 atoms): 28 to 54 s each on 8 vCPUs (AMD EPYC, AMD EPYC 9755, Intel Xeon).", "rev-vdW-DF2 single points on 2 structures in our DFT code, with a search for lower electronic states (78 atoms): 741 s on 16 vCPUs (Intel Xeon).", "RPBE single points on 2 structures in our DFT code, with a search for lower electronic states (78 atoms): 181 s on 16 vCPUs (Intel Xeon).", "HSE06-D3(BJ) single points on 2 structures in our DFT code, with a search for lower electronic states (78 atoms): 49 s on one H100.", "ωB97M-V single points on 2 structures in our DFT code, with a search for lower electronic states (78 atoms): 118 s on one H100.", "search for the lowest product with the learned potential PET-MAD and D3(BJ) (78 atoms): 191 s on 16 vCPUs (AMD EPYC)."]}